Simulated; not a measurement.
{"formula": "Ba2MgTeO6", "space_group": "Fm-3m", "property": "dielectric response", "method": {"name": "r²SCAN perturbation theory, at 0 K", "program": "dft", "known_error": "In our tests against measurements, in r²SCAN, electronic permittivities of main-group and closed-shell compounds were typically 4% too high (65 crystals), and static ones under 20 were 4% off (85, mostly measured at room temperature)."}, "notes": ["The indices and the reflectance, at normal incidence, hold well below the gap and above the vibrations, and the polarisability is by Clausius and Mossotti's relation.", "Tensors have x along a and y in the plane of a and b, and a Born tensor is that of the atom at its site's listed position, with a row for each direction of the field.", "The listed frequencies are harmonic, at Γ and transverse, with each degenerate set given once. Stability away from Γ wasn't calculated.", "The values leave out spin–orbit coupling.", "The remaining notes are on the crystal's structure and ground state.", "The gap in r²SCAN is typically 20 to 30% too narrow, by our tests."], "values": {"static_permittivity": 14.3, "electronic_permittivity": 3.75, "ionic_permittivity": 10.6, "refractive_index": 1.94, "principal_refractive_indices": [1.936, 1.936, 1.936], "birefringence": 0.0, "reflectance_below_the_gap": 0.102, "electronic_polarisability_Å3_per_formula_unit": 15.4, "static_permittivity_tensor": [[14.3, 0, 0], [0, 14.3, 0], [0, 0, 14.3]], "electronic_permittivity_tensor": [[3.75, 0, 0], [0, 3.75, 0], [0, 0, 3.75]], "born_charges_e": [{"site": "Ba", "mean": 2.74}, {"site": "Mg", "mean": 2.61}, {"site": "Te", "mean": 4.62}, {"site": "O", "mean": -2.12, "tensor": [[-2.67, 0, 0], [0, -1.85, 0], [0, 0, -1.85]]}], "infrared_active_frequencies_cm-1": [152, 276, 376, 620], "permittivity_that_each_adds": [4.67, 3.94, 1.33, 0.63], "other_optical_frequencies_cm-1": [127, 149, 289, 405, 530, 717], "highest_polar_longitudinal_frequency_cm-1": 701}, "measured": ["Measured: highest zone-centre phonon 724 cm⁻¹ (powder, Raman)."], "structure": {"cell": {"a": 8.138}, "sites": [["Ba", "8c", 0.25, 0.25, 0.25], ["Mg", "4a", 0, 0, 0], ["Te", "4b", 0.5, 0.5, 0.5], ["O", "24e", 0.2617, 0, 0]], "relaxed_in": "r²SCAN", "starting_structure": "a calculated one from the Materials Cloud three-dimensional crystals database, as copied in the data set Massive Atomic Diversity"}, "ground_state": {"method": "r²SCAN", "program": "dft", "energy_above_hull_meV_per_atom": 0, "magnetic_order": "none"}, "notes_on_the_results": {"notes": ["Of the 10.6 that the ions add to the mean permittivity, 4.67 comes from the vibration at 152 cm⁻¹ (kinetic energy 47% Ba, 29% Te and 22% O), 3.94 from that at 276 cm⁻¹ (84% Mg and 16% O) and 1.33 from that at 376 cm⁻¹ (54% O, 36% Te and 10% Mg). The polar vibrations' mean frequency, weighted by what each adds and taken over inverse squares, is 200 cm⁻¹.", "The lowest optical vibration's kinetic energy is 100% Ba, and the highest one's 100% O.", "The structure's symmetry forbids piezoelectricity."]}, "run_times": {"this_property": ["r²SCAN DFPT Γ-point phonons, permittivity and Born charges with their ground state (10 atoms, 5×5×5 k-mesh, 6×6×6 k-mesh for the field's response in a reduced basis): 2.0 min on 16 vCPUs (AMD EPYC)."]}}